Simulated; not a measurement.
{"formula": "LaAg", "space_group": "Pnma", "property": "orbital make-up of the electronic states", "method": {"name": "r²SCAN, with Löwdin's projections of the states", "program": "our DFT code", "known_error": "In our tests on 61 crystals, our DFT code and VASP agreed within 0.05 eV on a centre and 1 point on a share nine times in ten, but another choice of orbitals often changes a share by 10 to 60% of itself, and typically moves a centre by 0.1 eV, or by 0.3 for an early metal's d and 0.7 for a metal's p."}, "notes": ["Our DFT code projects the states on free atoms' orbitals, made orthogonal by Löwdin's method, and our own script averages over energy, so counts and shares are approximate.", "A shell's centre is the mean energy of the middle 80% of its filled states, over all its element's atoms, and its marks are the means around their 10% and 90% points. Its count includes its share of the bonds, so a formally empty shell has one too.", "Energies are from the Fermi level, and states are counted down to −12 eV, or −17 for La 5d. A shell may have gaps between its marks, so its centre is a mean and needn't be a level. Weight in a distant band can pull a mark far out, and the centre too.", "Densities of states are of both spins, and are converged to about 5%, except beside narrow peaks and in dips. Those at the Fermi level are averaged over about 0.1 eV, so beside a steep edge they take in its tail.", "The rest of the states lies in shells that aren't named, such as most elements' outer s, or in no orbital, as between the atoms. Most metals' empty p shells aren't projected on, so their neighbours' counts and shares take in part of that weight.", "The d shell of La is wide enough to take in part of the neighbours' states, so its weight in the filled states and at the Fermi level can be too high.", "The f shell of La is empty in the free atom, so its count is mixed in from other states, and its weight in the filled states and at the Fermi level depends much on the projection."], "structure": {"cell": {"a": 7.761, "b": 4.964, "c": 5.952}, "sites": [["La", "4c", 0.1807, 0.25, 0.1313], ["Ag", "4c", 0.0373, 0.25, 0.631]], "relaxed_in": "r²SCAN", "starting_structure": "a calculated one from the Open Quantum Materials Database"}, "values": {"filled_shells": {"La 5d": {"electrons_per_atom": 2.3, "centre_eV": -1.56, "lower_mark_eV": -4.9, "upper_mark_eV": -0.2}, "La 4f": {"electrons_per_atom": 0.1, "centre_eV": -1.7, "lower_mark_eV": -5.4, "upper_mark_eV": -0.1}, "Ag 4d": {"electrons_per_atom": 9.7, "centre_eV": -5.29, "lower_mark_eV": -5.8, "upper_mark_eV": -4.8}}, "states_at_the_fermi_level_per_eV_per_atom": 0.62, "mean_states_per_eV_per_atom_in_ranges_from_the_fermi_level": {"−1.5 to 0 eV": 0.66, "−0.3 to 0 eV": 0.84, "0 to 0.3 eV": 0.88, "0 to 1.5 eV": 1.37}, "shares_at_the_fermi_level_percent": {"La 5d": 72, "La 4f": 8, "Ag 4d": 3, "the rest": 18}, "states_at_the_fermi_level_per_eV_per_atom_of_its_element": {"La 5d": 0.89, "La 4f": 0.094, "Ag 4d": 0.035}}, "ground_state": {"method": "r²SCAN", "program": "our DFT code", "energy_above_hull_meV_per_atom": 0, "magnetic_order": "none"}, "notes_on_the_results": {"notes": ["Within 1.5 eV of the Fermi level the density of states, per eV and atom and averaged over about 0.1 eV, is highest (2.72) at the upper end of that range. Within 1.5 eV of the Fermi level it is lowest (0.093) at the lower end of that range."]}, "run_times": {"this_property": ["Our DFT code, r²SCAN single point with density of states (8 atoms, 210 k-points, 1,287-point k-mesh for the density of states): 28 s on 16 vCPUs (AMD EPYC)."]}}